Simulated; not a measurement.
{"formula": "Y6Si2BiSe3", "space_group": "C2/m", "property": "relaxed structure and formation energy", "method": {"name": "r²SCAN+rVV10", "program": "dft"}, "notes": ["A learned potential took the relaxation's first steps, and DFT finished it. No distortion of lower symmetry was looked for, except any that an order of spins or orbitals brings, so the crystal may be unstable against one.", "The values with spin–orbit coupling rest on a further run, with no atom moved. All the others leave it out.", "The hull is built from a list of measured and predicted phases of these elements, in the same method. Most of those were relaxed by a learned potential and then loosely by DFT, which in a few left the potential's cell as it was.", "In our tests the cohesive energies of 22 transition metals missed by 0.4 eV per atom on average, and a compound carries its elements' errors in proportion.", "Without spin–orbit coupling, which lowers free atoms of Tl, Pb, Bi and Po, the cohesive energy is too high.", "The states at the Fermi level are averaged over about 0.1 eV.", "A label such as Y1 counts that element's sites, in the structure's order.", "The formation energy is relative to hcp Y (ferromagnetic in r²SCAN+rVV10, unlike the real metal; the moments lower that metal by about 40 meV per Y atom), diamond Si, rhombohedral Bi and trigonal Se.", "Our list of phases has no other structure of this formula, so none was compared."], "values": {"formation_energy_eV_per_atom": -1.554, "energy_above_hull_meV_per_atom": 44, "cohesive_energy_eV_per_atom": 5.42, "band_gap_eV": 0.0, "states_at_fermi_level_per_eV_per_atom": 0.19, "unenhanced_sommerfeld_coefficient_mJ_per_K2_per_mol_of_atoms": 0.45, "density_g_per_cm3": 5.59, "volume_Å3_per_atom": 25.63, "magnetic_order": "none", "formation_energy_with_spin_orbit_eV_per_atom": -1.551, "band_gap_with_spin_orbit_eV": 0.0, "states_at_fermi_level_with_spin_orbit_per_eV_per_atom": 0.19, "dimensions_of_bonding": 3, "is_polar": false, "nearest_neighbours_Å": {"Y–Si": 2.83, "Y–Se": 2.89, "Y–Bi": 3.01}, "neighbours": {"Y1": "3 Si (1 at 2.86 and 2 at 2.88 Å) and 3 Se (2 at 3.02 and 1 at 3.03 Å)", "Y2": "2 Si at 2.86 Å, 3 Se (1 at 2.90 and 2 at 3.04 Å) and 1 Bi at 3.05 Å", "Y3": "1 Si at 2.83 Å, 3 Se (2 at 2.89 and 1 at 3.04 Å) and 2 Bi at 3.01 Å", "Si": "6 Y (1 at 2.83, 3 at 2.86 and 2 at 2.88 Å) [octahedron]", "Bi": "6 Y (4 at 3.01 and 2 at 3.05 Å) [octahedron, angles 85 to 95°]", "Se1": "6 Y (4 at 2.89 and 2 at 3.03 Å) [SeY₆ octahedron, angles 87 to 93°]", "Se2": "6 Y (1 at 2.90, 2 at 3.02 and 3 at 3.04 Å) [SeY₆ octahedron, angles 86 to 94°]"}, "shortest_distances_of_other_pairs_Å": {"Y–Y": 3.96}, "lowest_mixture_of_other_formulas": [{"formula": "Y3SiSe2", "space_group": "Immm", "share_of_atoms": 0.75, "formation_energy_eV_per_atom": -1.775, "structure_is_by_analogy": true}, {"formula": "YBi", "space_group": "Fm-3m", "share_of_atoms": 0.167, "formation_energy_eV_per_atom": -1.141, "structure_is_from": "the Materials Project"}, {"formula": "YSi", "space_group": "Cmcm", "share_of_atoms": 0.083, "formation_energy_eV_per_atom": -0.925, "structure_is_from": "the Materials Project"}], "energy_above_that_mixture_meV_per_atom": 44}, "structure": {"cell": {"a": 18.154, "b": 4.159, "c": 8.356, "beta": 102.87}, "sites": [["Y", "4i", 0.1713, 0, 0.5765], ["Y", "4i", 0.1722, 0, 0.1026], ["Y", "4i", 0.4926, 0, 0.7358], ["Si", "4i", 0.3326, 0, 0.6642], ["Bi", "2a", 0, 0, 0], ["Se", "2c", 0, 0, 0.5], ["Se", "4i", 0.336, 0, 0.1658]], "relaxed_in": "r²SCAN+rVV10", "before_relaxation": {"source": "a calculated one from the Alexandria database", "space_group": "C2/m", "cell": {"a": 18.218, "b": 4.176, "c": 8.416, "beta": 102.86}, "sites": [["Y", "4i", 0.1713, 0, 0.5762], ["Y", "4i", 0.1728, 0, 0.1044], ["Y", "4i", 0.4926, 0, 0.7342], ["Si", "4i", 0.3324, 0, 0.6635], ["Bi", "2a", 0, 0, 0], ["Se", "2c", 0, 0, 0.5], ["Se", "4i", 0.3361, 0, 0.1656]]}}, "notes_on_the_results": {"notes": ["Through its 3 Se, each Y shares edges with 3 Y, and corners with 9 Y (Y–Se–Y 86 to 180°). That count leaves out Si and Bi.", "No lower state came from starting with parallel spins."], "on_the_method": {"known_error": "On compounds with a large volume per atom in our tests, it missed measured formation enthalpies by 0.06 eV per atom and volumes by 1.7% on average. Its competing phases and elements may have used any of our builds. Put on one zero, their energies agreed within 0.13 meV per atom in nine of ten, but about one magnetic run in fifty ended in another state."}}, "run_times": {"relaxation_and_ground_state": ["The learned potential PET-MAD, first guess at the structure, which DFT may not use (12 atoms): 12 s on 4 vCPUs (AMD EPYC).", "r²SCAN+rVV10 single point (12 atoms, 36 k-points, spin-polarised): 18 s on 4 vCPUs (AMD EPYC).", "r²SCAN+rVV10 single point, 4 runs (12 atoms): from 7 s (120 k-points, light settings) to 14 s (288 k-points) on 16 vCPUs (AMD EPYC), summing to 43 s.", "r²SCAN+rVV10 relaxation (12 atoms, 135 k-points, 5 steps): 17 s on 16 vCPUs (AMD EPYC).", "r²SCAN+rVV10 single point with band energies (12 atoms, 160 k-points, bands at 225 k-points): 22 s on 16 vCPUs (AMD EPYC).", "r²SCAN+rVV10 single point with density of states (12 atoms, 80 k-points, 640-point k-mesh for the density of states): 15 s on 16 vCPUs (AMD EPYC).", "r²SCAN+rVV10+SOC single point with density of states (12 atoms, 80 k-points, 640-point k-mesh for the density of states): 51 s on 16 vCPUs (AMD EPYC).", "Together these used 41 vCPU-minutes."]}}